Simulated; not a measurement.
{"formula": "Na2ScCl5", "space_group": "Cmcm", "property": "spin–orbit splittings at the band edges", "method": {"name": "r²SCAN with spin–orbit coupling", "program": "dft", "known_error": "In our tests on 11 semiconductors with no atom heavier than tellurium, r²SCAN's split-off energies were typically 5% under the measured ones (in Carrier and Wei, arXiv:cond-mat/0403409), while its gaps are usually too narrow, and its spin splittings have had only one test against measurement (Sakano et al., arXiv:1205.3005)."}, "notes": ["The bands, and so the gap, were made self-consistent with spin–orbit coupling, with no atom moved.", "The crystal has an inversion, which with time reversal keeps every level twofold, so no band's spins are split.", "Coordinates of k are in the reciprocal axes of the conventional cell.", "The remaining notes are on the crystal's structure and ground state.", "The gap of a halide in r²SCAN+rVV10 is typically 25 to 35% too narrow, by our tests."], "structure": {"cell": {"a": 5.144, "b": 13.207, "c": 12.835}, "sites": [["Na", "8f", 0, 0.1506, 0.0639], ["Sc", "4c", 0, 0.8185, 0.25], ["Cl", "4c", 0, 0.2933, 0.25], ["Cl", "8f", 0, 0.0499, 0.6207], ["Cl", "8f", 0, 0.3079, 0.6031]], "relaxed_in": "r²SCAN+rVV10", "starting_structure": "a calculated one from the Alexandria database"}, "values": {"r²SCAN_gap_without_the_coupling_eV": 3.97, "r²SCAN_gap_with_the_coupling_eV": 3.96, "valence_top_at": "Γ", "conduction_bottom_at": "zone-boundary point k = (0, 1, 0)", "valence_spin_splitting_meV": 0, "valence_spin_splitting_coefficient_α_eV_Å": 0, "conduction_spin_splitting_meV": 0, "conduction_spin_splitting_coefficient_α_eV_Å": 0}, "ground_state": {"method": "r²SCAN+rVV10", "program": "dft", "energy_above_hull_meV_per_atom": 59, "magnetic_order": "none"}, "notes_on_the_results": {"notes": ["Without the coupling, neither edge is a threefold level that lies clear of the other bands, so no split-off energy is given."]}, "run_times": {"this_property": ["r²SCAN single point, 2 runs (16 atoms): 16 s (24 k-points) and 24 s (80 k-points) on 4 vCPUs (Intel Xeon).", "r²SCAN single point with band energies (16 atoms, 24 k-points, bands at 49 k-points): 12 s on 16 vCPUs (Intel Xeon).", "r²SCAN single point with band energies (16 atoms, 24 k-points, bands at 8 k-points): 17 s on 4 vCPUs (Intel Xeon).", "r²SCAN+SOC single point with band energies (16 atoms, 24 k-points, with a search for the band edges over many further k-points): 23 s on 16 vCPUs (Intel Xeon).", "Together these used 13 vCPU-minutes."]}}